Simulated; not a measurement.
{"formula": "BaLaMn2O6", "space_group": "P4/mmm", "property": "magnetocrystalline anisotropy and orbital moments", "method": {"name": "r²SCAN with spin–orbit coupling, by second variation with a local stand-in for r²SCAN's exchange–correlation kernel in the spins' response", "program": "dft", "known_error": "On 20 ferromagnetic metals in our tests, given their measured structures and orders, it had the measured easy direction for 15 and the anisotropy constant within a factor of two for 10, but another order can reverse its sign."}, "notes": ["The finest k-mesh has 3,456 points, with 76 empty bands and a smearing of 0.1 eV.", "An element's sites are numbered as they come in the structure.", "The remaining notes are on the crystal's structure and ground state.", "r²SCAN+U can choose the wrong magnetic order, or give one to a crystal that really has none."], "caution": "The crystal's structure or ground state is in some doubt; see the notes after the results.", "structure": {"cell": {"a": 3.914, "c": 7.815}, "sites": [["Ba", "1a", 0, 0, 0], ["La", "1b", 0, 0, 0.5], ["Mn", "2h", 0.5, 0.5, 0.252], ["O", "1c", 0.5, 0.5, 0], ["O", "1d", 0.5, 0.5, 0.5], ["O", "4i", 0, 0.5, 0.2691]], "relaxed_in": "r²SCAN+U (U = 1.7 eV on Mn)", "starting_structure": "a calculated one from the Materials Project"}, "values": {"anisotropy_constant_MJ_per_m3": null}, "ground_state": {"method": "r²SCAN+U", "program": "dft", "energy_above_hull_meV_per_atom": 0, "magnetic_order": "ferromagnetic"}, "notes_on_the_results": {"notes": ["None of the figures below is given as a value, since it is an oxide or a halide that comes out as a metal, which is often false and then spoils the anisotropy.", "Spin–orbit coupling is added to the collinear state by second variation. In r²SCAN the spin moments within atomic spheres are Mn 3.00, O1 0.05 μB. This calculation leaves out the U, so its moments and gap differ from the ground state's. The net spin moment gives μ₀M = 0.68 T.", "The spins come out lying in the plane at right angles to c. Along c they cost 0.0027 meV per magnetic atom more, so K = −0.0072 MJ/m³, to within about 0.0106 from the k-points and their smearing.", "Orbital moments within atomic spheres, in second variation, with the spins along c and then along a, and positive where parallel to the atom's spin: Mn −0.014 and −0.014; O1 −0.001 and 0.002; O3 0.002 and 0.001 μB.", "The remaining notes are on the crystal's structure and ground state.", "The Mn ions lie on a symmetry axis and, by a rough count from the net moment, may have their d level partly filled, and no run started from a Jahn–Teller distortion that alternates from ion to ion. So r²SCAN+U could have missed a gap that needs such a distortion, or an order of the orbitals or charges.", "The crystal comes out as a metal with its U, which suits insulators: a U favours moments, and an order of charges or orbitals that would open a gap can be missed."]}, "run_times": {"this_property": ["r²SCAN single point with force-theorem magnetic anisotropy, 2 runs (10 atoms, 432 k-points, spin-polarised): 23 s and 42 s (3,456-point k-mesh for the non-self-consistent bands) on 16 vCPUs (AMD EPYC).", "pymatgen, Ewald sums of magnetic dipoles: 2 s on 4 vCPUs (AMD EPYC).", "Together these used 17 vCPU-minutes."]}}